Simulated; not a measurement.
{"formula": "FeSc2VO6", "space_group": "P1", "property": "orbital make-up of the electronic states", "method": {"name": "r²SCAN+U (U = 2.5 eV on Fe and 1 eV on V), with Löwdin's projections of the states", "program": "our DFT code", "known_error": "In our tests on eleven compounds of Cr to Ni, VASP's U, which acts on other orbitals than our DFT code's, gave the d states 1 to 9 points more of the valence edge, in one made the lowest empty state another band's, and moved the d states' centre up by up to 0.4 eV and the anion's p down by up to 0.6 in the five where those were compared, while another choice of orbitals often changes a share by 10 to 60% of itself."}, "notes": ["Our DFT code projects the states on free atoms' orbitals, made orthogonal by Löwdin's method, and our own script averages over energy, so counts and shares are approximate.", "A shell's centre is the mean energy of the middle 80% of its filled states, over all its element's atoms, and its marks are the means around their 10% and 90% points. Its count includes its share of the bonds, so a formally empty shell has one too.", "What a shell has below the lowest energy that is counted, as in the 2s bands of N, O and F, is left out, so its count can be short.", "Energies are from the valence-band top, and states are counted down to −12 eV. A shell may have gaps between its marks, so its centre is a mean and needn't be a level. Weight in a distant band can pull a mark far out, and the centre too.", "The U lowers the filled states of the shell that it acts on and raises the empty ones, so these figures depend on its size.", "The shares of the highest filled and the lowest empty state are means over any states that are degenerate with them. Those within 0.3 eV can differ, since a flatter band nearby can outweigh that state.", "The rest of the states lies in shells that aren't named, such as most elements' outer s, or in no orbital, as between the atoms. Most metals' empty p shells aren't projected on, so their neighbours' counts and shares take in part of that weight.", "The d shell of Sc is wide enough to take in part of the neighbours' states, so its weight in the filled states can be too high.", "The remaining notes are on the crystal's structure and ground state.", "In our tests on oxides, the gap in r²SCAN with a U missed measured ones by 0.5 eV on average, and was about as often too wide as too narrow.", "r²SCAN+U can choose the wrong magnetic order, or give one to a crystal that really has none."], "caution": "The crystal's structure or ground state is in some doubt; see the notes after the results.", "structure": {"cell": {"a": 5.151, "b": 5.219, "c": 5.519, "alpha": 117.47, "beta": 90.75, "gamma": 118.95}, "sites": [["Fe", "1a", 0, 0, 0], ["Sc", "1a", 0.2142, 0.4402, 0.6384], ["Sc", "1a", 0.7118, 0.4327, 0.1421], ["V", "1a", 0.5079, 0.0196, 0.5244], ["O", "1a", 0.1335, 0.5621, 0.3364], ["O", "1a", 0.3147, 0.2073, 0.8055], ["O", "1a", 0.3926, 0.1908, 0.3199], ["O", "1a", 0.6101, 0.9263, 0.8227], ["O", "1a", 0.7644, 0.9229, 0.3389], ["O", "1a", 0.8876, 0.4989, 0.8116]], "relaxed_in": "r²SCAN+U (U = 2.5 eV on Fe and 1 eV on V)", "starting_structure": "a calculated one from the Alexandria database"}, "values": {"filled_shells": {"Fe 3d": {"electrons_per_atom": 6.1, "centre_eV": -3.51, "lower_mark_eV": -6.0, "upper_mark_eV": -0.4}, "Sc 3d": {"electrons_per_atom": 1.2, "centre_eV": -4.39, "lower_mark_eV": -6.0, "upper_mark_eV": -2.4}, "V 3d": {"electrons_per_atom": 2.9, "centre_eV": -3.79, "lower_mark_eV": -6.0, "upper_mark_eV": -0.5}, "O 2p": {"electrons_per_atom": 5.0, "centre_eV": -3.95, "lower_mark_eV": -5.9, "upper_mark_eV": -2.1}}, "shares_within_0.3_eV_of_the_valence_band_top_percent": {"Fe 3d": 80, "O 2p": 11, "V 3d": 5, "Sc 3d": 2, "the rest": 1}, "shares_within_0.3_eV_of_the_conduction_band_bottom_percent": {"V 3d": 74, "O 2p": 17, "Sc 3d": 4, "Fe 3d": 2, "the rest": 3}, "shares_of_the_highest_filled_state_percent": {"Fe 3d": 75, "O 2p": 13, "V 3d": 8, "Sc 3d": 2, "the rest": 1}, "shares_of_the_lowest_empty_state_percent": {"V 3d": 75, "O 2p": 16, "Sc 3d": 5, "Fe 3d": 2, "the rest": 2}}, "ground_state": {"method": "r²SCAN+U", "program": "our DFT code", "energy_above_hull_meV_per_atom": 49, "magnetic_order": "antiferromagnetic"}, "notes_on_the_results": {"notes": ["The remaining notes are on the crystal's structure and ground state.", "The electrons with a U may settle in several states, and this is the lowest that a search found in this cell."]}, "run_times": {"this_property": ["Our DFT code, r²SCAN+U single point with density of states (20 atoms, 100 k-points, 880-point k-mesh for the density of states, spin-polarised): 5.5 min on 16 vCPUs (AMD EPYC)."]}}